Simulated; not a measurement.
{"formula": "WSi2", "space_group": "I4/mmm", "property": "dilute substitutional solute", "of": {"solute": "Al"}, "method": {"name": "r²SCAN supercell, relaxed in a fixed cell and corrected for its strain", "program": "dft", "known_error": "In pure non-magnetic metals, plain r²SCAN missed 22 measured heats of solution by 0.13 eV on average and up to 0.5, 32 changes of volume by 0.6 Å³ and up to 3.8, with transition metals' the worst, and 18 bindings with a vacancy by 0.07 eV and up to 0.2, and all three heats at saturation were 0.3 to 0.7 eV too high; no compound was checked."}, "notes": ["One atom of Al took the place of one of Si or W in a supercell of 60 atoms that repeats every 10.2 Å, and the atoms were relaxed in the fixed cell. Each of two unlike sites was calculated.", "No site between the atoms was calculated. Each relaxation kept its starting symmetry, so a lower form with less would have been missed. Zero-point motion and the entropy of vibrations are left out.", "The values leave out spin–orbit coupling."], "caution": "Some of these results are doubtful; see the notes after them.", "values": {"replaces": "Si", "heat_of_solution_from_its_element_eV": -0.5, "chemical_potential_of_the_replaced_atom_for_that_heat_from_its_element_eV": -0.46, "heat_of_solution_at_saturation_eV": -0.22, "change_of_volume_Å3_per_solute_atom": 2.0, "strongest_binding_with_a_neighbouring_vacancy_that_is_not_rare_at_that_chemical_potential_eV": null}, "structure": {"cell": {"a": 3.212, "c": 7.803}, "sites": [["W", "2a", 0, 0, 0], ["Si", "4e", 0, 0, 0.3349]], "relaxed_in": "r²SCAN", "starting_structure": "a measured one from the Crystallography Open Database"}, "ground_state": {"method": "r²SCAN", "program": "dft", "energy_above_hull_meV_per_atom": 0, "magnetic_order": "none"}, "notes_on_the_results": {"notes": ["With a vacancy of Si at 2.63 Å, a check fails. The electrons or holes that it frees crowd the bands of so small a supercell, which can make its energy far too high. So any figure below for the binding energy is only as calculated, and doesn't count as a value.", "Its heat of solution on Si is −0.50 eV, counted from fcc Al (space group Fm-3m), so dissolving it gives off heat. That is for the growth of the host that favours the solute most, with a chemical potential, counted from the element at 0 K, of −0.46 eV for Si, in equilibrium with solid W₃Si₄ from Alexandria. It would be 2.79 eV on W, in the growth that favours each. So those differences aren't site preferences. In a growth in which the host is poorest in Si, the Al prefers the site of Si to that of W by 4.20 eV. In a growth in which the host is poorest in W, the Al prefers the site of Si to that of W by 2.83 eV. At saturation the heat on Si is −0.22 eV, with chemical potentials, counted from the elements at 0 K, of −0.22 eV for Al and −0.40 eV for Si, in equilibrium with solid W₃Al₂Si₄ (structure by analogy). That heat depends on how stable solid W₃Al₂Si₄ really is, for which only a predicted structure was used. With little or no cost even then, it may dissolve far beyond the dilute limit, or form a compound that isn't listed.", "Relaxing moves the nearest atoms: 5 Si by 0.01 Å inwards on average; 5 W by 0.04 Å outwards on average. By the cell's stress and the host's bulk modulus, each atom of Al would swell the crystal by 2.0 Å³, or 15% of a mean atom's volume. No moment was put on the solute.", "Its binding energy with a vacancy of Si at 2.63 Å is −0.30 eV, so they repel. There the Al, which is on Si, moves 0.21 Å towards the empty site. With other neighbours it is 0.01 eV for W at 2.61 Å, −0.46 eV for W at 2.61 Å and −0.55 eV for Si at 2.58 Å. Each is counted from the solute and the vacancy in cells of their own, with every cell corrected for its strain. A lone vacancy takes 1.91 eV on Si and 3.13 eV on W, in the growth for which the heat of solution is given. A kind that takes over 0.3 eV more than the cheapest is rare, and its binding doesn't count.", "The remaining notes are on the crystal's structure and ground state.", "Learned potentials relaxed some other structures of this formula and put them higher, and DFT didn't calculate them, so one may still be lower."]}, "run_times": {"this_property": ["Choice of a supercell: 3 s on 16 vCPUs (AMD EPYC).", "r²SCAN single point (3 atoms, 4,000 k-points): 46 s on 4 vCPUs (Intel Xeon 6975P-C).", "r²SCAN single point, 18 runs: from 13 s (3 atoms, 4,000 k-points) to 4.5 min (59 atoms, 200 k-points) on 16 vCPUs (AMD EPYC), summing to 24 min.", "r²SCAN relaxation in a fixed cell, 16 runs (3×3×3 k-mesh): from 16 s (60 atoms, 5 steps) to 88 s (59 atoms, 7 steps) on 16 vCPUs (AMD EPYC), summing to 9.4 min.", "Together these used 9.0 vCPU-hours.", "Its runs, timed or not, include those on the perfect crystal, but not any shared ones behind its elements' energies and its competing phases."]}}